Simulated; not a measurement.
{"formula": "Tl3Mg2NpSe6", "space_group": "C2/m", "property": "band gap", "method": {"name": "HSE06, without phonons or spin–orbit coupling", "program": "dft", "known_error": "We have no test on such magnets, and in our tests on four magnetic dioxides of actinides HSE06 missed the measured gap by 0.3 eV on average."}, "notes": ["Whether the gap is direct is judged in the zone of the magnetic cell, which is twice as large as the crystal's primitive cell and folds its bands.", "Spin–orbit coupling, which is left out, may narrow or close this gap.", "In our tests on 202 insulators with thallium, it took 0.15 eV off the gap in the median, and up to 1.0.", "HSE06 with spin–orbit coupling isn't set up here for magnets.", "The remaining notes are on the crystal's structure and ground state.", "A partly filled 5f shell has several states in r²SCAN, and a calculation can end in one that is up to 0.1 eV per atom above the lowest, with another gap and another ranking of the magnetic orders.", "The ground state's moments on neptunium are the spins alone, without the orbital moments that spin–orbit coupling brings. The real moments on neptunium, and their order, may be quite different, or they may vanish.", "r²SCAN puts the filled 5f levels of neptunium too high and the empty ones too low, so the real gap may be much wider than r²SCAN's.", "r²SCAN+rVV10 can choose the wrong magnetic order, or give one to a crystal that really has none."], "caution": "The crystal's structure or ground state is in some doubt; see the notes after the results.", "values": {"band_gap_eV": 0.38, "gap_type": "indirect", "least_direct_gap_eV": 0.59, "band_gap_with_spin_orbit_eV": null}, "structure": {"cell": {"a": 6.953, "b": 11.942, "c": 7.978, "beta": 107.17}, "sites": [["Tl", "2a", 0, 0, 0], ["Tl", "4g", 0, 0.3333, 0], ["Mg", "4h", 0, 0.164, 0.5], ["Np", "2d", 0, 0.5, 0.5], ["Se", "4i", 0.2341, 0, 0.7044], ["Se", "8j", 0.2315, 0.3335, 0.6992]], "relaxed_in": "r²SCAN+rVV10", "starting_structure": "a calculated one from the Alexandria database"}, "ground_state": {"method": "r²SCAN+rVV10", "program": "dft", "energy_above_hull_meV_per_atom": 53, "band_gap_eV": 0.44, "magnetic_order": "antiferromagnetic", "kind_of_order_is_decided_in_this_method": false}, "notes_on_the_results": {"notes": ["HSE06 was started in more than one way, since it can stay in whichever state of an open shell it begins with.", "The run that is given began from a filling of the orbitals that a search in PBEsol+U had found, with a U on the d or f orbitals in its semilocal first stage alone.", "It ends 0.6 meV per atom below the state that HSE06 reaches from r²SCAN+rVV10's moments alone, on the same structure.", "Its orbitals have less symmetry than the structure, which wasn't relaxed in that state.", "A distortion would probably widen the gap, and an edge may lie at only some of the k-points that the structure makes equivalent.", "Another state of the electrons lies only 0.6 meV per atom above this one in HSE06, and has a gap of about 0.1 eV, so the result hangs on a very small difference in energy.", "The remaining notes are on the crystal's structure and ground state.", "The magnetic order is undecided, since the states that were compared may fill their orbitals differently."]}, "run_times": {"this_property": ["HSE06 single point with band energies, 3 runs (24 atoms, 12 k-points, spin-polarised): from 25 min (bands at 7 k-points) to 39 min (bands at 2 k-points) on 32 vCPUs (Intel Xeon), summing to 93 min.", "PBEsol+U single point, 2 runs (24 atoms, 9 k-points, spin-polarised): 76 s to 5.2 min each on 4 vCPUs (Intel Xeon).", "PBEsol+U search for the lowest filling of the orbitals (24 atoms, 9 k-points, spin-polarised, light settings): 5.3 min on 16 vCPUs (Intel Xeon).", "Together these used 52 vCPU-hours."]}}